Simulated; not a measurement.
{"formula": "TlPbBr2Cl", "space_group": "Cmcm", "property": "electric field gradients and quadrupole couplings", "method": {"name": "r²SCAN+rVV10", "program": "dft", "known_error": "In our tests on 74 crystals, 83 quadrupole couplings of various elements lay typically 10% from the measured ones, and within 25% four times in five, though small ones can be far off."}, "notes": ["The gradients are for atoms at rest. Vzz is the tensor's principal value of largest size. A coupling is the size of eQVzz/h, for the isotope's tabulated quadrupole moment Q (Stone, IAEA, INDC(NDS)-0833, 2021).", "Spin–orbit coupling is left out, which can move the gradients at and beside Tl and Pb. In our tests it moved some heavy elements' by next to nothing, and Bi's in Bi₂Se₃ by over half.", "We haven't compared a gradient at Tl and Pb with measurement, so the known error doesn't cover it.", "The remaining notes are on the crystal's structure and ground state.", "Without spin–orbit coupling, the gap in r²SCAN+rVV10 of a halide of Tl or Pb is typically about 10% too narrow.", "With spin–orbit coupling a gap in r²SCAN+rVV10 is usually too narrow, so it needn't be nearer the real one than the gap without."], "structure": {"cell": {"a": 4.378, "b": 14.022, "c": 10.629}, "sites": [["Tl", "4c", 0, 0.2609, 0.25], ["Pb", "4a", 0, 0, 0], ["Br", "8f", 0, 0.3568, 0.557], ["Cl", "4c", 0, 0.9238, 0.25]], "relaxed_in": "r²SCAN+rVV10", "starting_structure": "a calculated one, made by putting other elements into a structure from the Materials Project or the Crystallography Open Database and relaxing it with the learned potential PET-OMat"}, "values": {"sites": {"Tl": {"Vzz_1e21_V_per_m2": -0.95, "asymmetry": 0.48}, "Pb": {"Vzz_1e21_V_per_m2": 5.7, "asymmetry": 0.46}, "Br": {"Vzz_1e21_V_per_m2": -11.4, "asymmetry": 0.12, "isotope": "79Br", "quadrupole_coupling_size_MHz": 85.0, "highest_NQR_line_MHz": 42.6}, "Cl": {"Vzz_1e21_V_per_m2": 5.19, "asymmetry": 0.63, "Vzz_axis": "along c", "isotope": "35Cl", "quadrupole_coupling_size_MHz": 10.3, "highest_NQR_line_MHz": 5.46}}}, "ground_state": {"method": "r²SCAN+rVV10", "program": "dft", "energy_above_hull_meV_per_atom": 19, "magnetic_order": "none"}, "notes_on_the_results": {"notes": ["By Löwdin's projections, Cl's p orbital along the axis of Vzz holds 1.75 electrons, and the two across it 1.86 each on average. These counts move charge from anions to cations, so they compare only between sites with like neighbours, and to about 0.03 electron. In our tests an imbalance of under 0.2 electron followed the gradient poorly."]}, "run_times": {"this_property": ["r²SCAN+rVV10 single point with electric field gradients (10 atoms, 144 k-points): 31 s on 4 vCPUs (Intel Xeon).", "r²SCAN+rVV10 single point (10 atoms, 144 k-points): 36 s on 4 vCPUs (Intel Xeon).", "Together these used 4.5 vCPU-minutes."]}}